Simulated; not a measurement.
{"subject": "Diffusion of one Mo adatom on Al(111) with Ag in a quarter of its top layer", "series": ["Adatoms on Al(111) with Ag in a quarter of its top layer, in which the adatom changes", "Mo adatoms on Al(111), with a solute in a quarter of its top layer, in which the solute changes"], "substrate": "The cell has Ag₄Al₆₀ and one adatom, in 11.28 × 11.28 Å at 60°, and is 22.4 Å high. It was cut from the fcc crystal (a = 3.990 Å in r²SCAN+rVV10), with close-packed rows along x, and its lowest 32 atoms are held. The added element's arrangement is a chosen model, p(2×2), and wasn't compared with others, such as mixed, clustered or misfitted ones. The clean slab was relaxed in each semilocal method, also from one random shake, which found nothing lower by over 0.02 eV. No other reconstruction was tried, whatever the real face does.", "method": {"r²SCAN+rVV10": "Plane-wave PAW in our DFT code, with a cutoff of 450 eV (the middle of a smooth one), 3 × 3 k-points centred on Γ, Gaussian smearing of 0.15 eV extrapolated to zero, and a dipole correction. Spin is collinear, with a free moment. Each site and saddle is converged to 0.03 eV/Å on DFT's own forces, and each saddle's DFT curvature along its path is negative or nearly zero, unless a doubt says otherwise. Forces had an SCF tolerance of 1e-6 eV an atom, which is looser than the default. Each energy had the default, and the program's search for lower electronic states.", "PBEsol": "Converged in the same way at its own lattice constant (+0.6%), with a cutoff of 420 eV. r²SCAN+rVV10's points didn't give its barriers, so it had a search of its own, from those paths.", "RPBE": "Converged in the same way at its own lattice constant (+1.9%), with a cutoff of 420 eV. r²SCAN+rVV10's points didn't give its barriers, so it had a search of its own, from those paths.", "search": "The learned potential PET-MAD-S v1.6.0 and then PET-OMat-S v1.0.0, corrected to this case's 49 r²SCAN+rVV10 points, proposed the structures. From 9 unlike places it found 3 sites and traced 3 paths between sites, and 5 exchanges with one surface atom, of which DFT followed the lowest if it came within about 0.6 eV of the hops. Every energy here is DFT's, but which sites a saddle joins, and the stability of each point in other directions, rest on that corrected potential.", "left_out": "The energies have no zero-point or thermal part, and no spin–orbit coupling. The cell is neutral, and the surface has no defects but those named."}, "known_errors": ["No measurement on a strained, capped, alloyed or partly covered metal was compared. Against 87 measured barriers on flat faces, mostly of metals, r²SCAN+rVV10's median error is 26% (0.08 eV), more often too high than too low, which misses our mark of 20%. Between cases that share an adatom or a substrate and differ by over 0.1 eV, it has the right order in 169 of 186 pairs, with a mean error of 47% of the mean difference. The measurements have errors too, and those of different laboratories sometimes differ severalfold. On the 67 that all three have, the median errors are 25% in r²SCAN+rVV10, 26% in PBEsol and 19% in RPBE.", "Against 26 measured adsorption energies of metal atoms, nearly all on metals, r²SCAN+rVV10's median error is 26% (0.53 eV; always guessing the measured median gives 15%), and it binds too strongly in 21. That misses our mark of 10%.", "A harder search from other starts, begun on another potential, was made for 24 random cases of this sort. It changed none of 31 barriers by over 0.03 eV, and 2 more had a value in only one of the searches. Rearranged structures are only met by chance, and it met one over 0.1 eV below the usual search's lowest in 1 of those cases. In one its lowest site was 1.6 eV (20%) higher.", "In 15 random cases on flat metals, two more layers with a finer k-mesh and more vacuum changed barriers by a mean of 0.01 eV (2% of their mean size) and at most 0.03 eV, and adsorption energies by a mean of 0.04 eV (1% or less of their mean size) and at most 0.14 eV. In 1 case the larger cell gave no barrier. In one more the two cells' lowest sites were unlike structures, 2.8 eV apart.", "In 11 random cases on flat metals, a wider cell changed barriers by a mean of 0.01 eV (3% of their mean size) and at most 0.07 eV, and adsorption energies by a mean of 0.04 eV (1% of their mean size) and at most 0.11 eV. In one more the two cells' lowest sites were unlike structures, 1.1 eV apart."], "meanings": "An adsorption energy is from the clean slab and the free atom, and is negative where the atom binds. A barrier for hopping is the highest saddle on the lowest route that was found from the adatom's lowest site to a copy of it, less that site's energy. A structure counts as rearranged, and not as a site, if an atom of the slab has left its place, or if the adatom lies over 2 Å below where it would touch the slab from above (by covalent radii). In an exchange the adatom takes a surface atom's place, and that atom becomes the adatom. Its barrier also counts from the lowest site.", "doubts": ["Some of these results are doubtful; see the notes after them."], "energies_eV": {"barrier for hopping, in the easiest direction": {"r²SCAN+rVV10": 0.422, "RPBE": 0.422}, "barrier for exchange with a surface atom": {"r²SCAN+rVV10": 0.752}, "adsorption energy": {"r²SCAN+rVV10": -2.482, "PBEsol": -3.156, "RPBE": -2.388}, "energy after an exchange, from the adatom's lowest site": {"r²SCAN+rVV10": -2.979}, "adsorption energy in the rearranged structure": {"r²SCAN+rVV10": -5.652}}, "not_found": ["The barrier for hopping in the easiest direction isn't given in PBEsol, as PBEsol's lowest route runs below the site from which it starts, by 0.10 eV on the corrected potential, so the atom may be trapped on the way. That route's top lies 0.31 eV above the site.", "The barrier for exchange with a surface atom isn't given in PBEsol and RPBE. Its saddle lies 0.17 and 0.35 eV above the lowest site, but it begins at another site, and in PBEsol the lowest way to there that was traced takes about 0.29 eV."], "agreement_between_methods": ["The barrier for hopping spans 0.000 eV among these 2 methods, or 0% of their mean size.", "The adsorption energy spans 0.768 eV among these 3 methods, or 29% of their mean size.", "They agree on the sign of each energy that more than one of them gives."], "second_code": "r²SCAN+rVV10 single points in VASP, on our DFT code's structures in that functional, at 600 eV and with its own PAW datasets, put the barrier for hopping in the easiest direction at 0.426 eV. That is +0.004 eV (+1%) from our DFT code's, and VASP's largest force on a free atom is 0.02 eV/Å.", "rates_per_second": {"about": "At 25, 100, 250 and 400 °C, for crossing one copy of that saddle from the site that its barrier counts from, by transition-state theory with no tunnelling or recrossing. Every method takes r²SCAN+rVV10's prefactors, which treat the adatom alone, on a held slab, as a quantum harmonic oscillator. The prefactors haven't been checked against measurements, and an error of 0.1 eV in a barrier changes a rate 49-fold at 25 °C and 5.6-fold at 400 °C.", "hopping, in the easiest direction": {"prefactor": "4.0e12, 3.9e12, 3.9e12, 3.9e12 (from vibrations of 3.0, 3.0 and 4.1 THz at the site, and 2.5 and 3.8 THz across the saddle)", "r²SCAN+rVV10": "2.9e5, 7.9e6, 3.4e8, 2.7e9", "RPBE": "2.9e5, 7.9e6, 3.4e8, 2.7e9", "fastest_over_slowest": "1, 1, 1, 1"}, "exchange with a surface atom": {"prefactor": "4.0e12, 3.9e12, 3.9e12, 3.9e12 (assumed to be that for hopping in the easiest direction, so these rates may be tenfold off or more)", "r²SCAN+rVV10": "7.7e-1, 2.8e2, 2.2e5, 9.2e6"}}, "routes_in_r²SCAN+rVV10": {"barrier for hopping, in the easiest direction": "Routes of this height span the whole plane. On the corrected potential one of them has 3 moves, of 2.2, 1.3 and 2.2 Å, and advances by (2.8, -4.9) Å.", "barrier for exchange with a surface atom": "On the corrected potential the Ag atom that is pushed out ends 6.6 Å from where the adatom was."}, "sites_and_saddles_in_r²SCAN+rVV10": {"lowest site": {"place": "an hcp hollow (above an atom of the second layer)", "nearest_neighbours_A": "3 Al at 2.56", "height_over_the_clean_slab's_outermost_atom_A": 1.85, "most_displaced_atom_of_the_slab": "Al, by 0.11 Å", "adatom's_Hirshfeld_moment_muB": 3.23, "cell's_moment_muB": 3.66, "change_in_the_work_function_eV": -0.4, "atoms_around_the_adatom_A": "Mo 0.00 0.00 0.00; Al 0.00 -1.72 -1.89; Al -1.49 0.87 -1.89; Al 1.49 0.86 -1.89; Ag -2.88 -1.66 -1.82; Ag 2.88 -1.66 -1.82; Ag 0.00 3.33 -1.82"}, "saddle of the hop": {"energy_over_the_lowest_site_eV": 0.422, "place": "0.3 Å from an fcc hollow (above no atom of the second layer)", "nearest_neighbours_A": "1 Al at 2.57, 1 Al at 2.66, 1 Ag at 2.81", "height_over_the_clean_slab's_outermost_atom_A": 1.96, "most_displaced_atom_of_the_slab": "Ag, by 0.25 Å", "adatom's_Hirshfeld_moment_muB": 3.87, "cell's_moment_muB": 4.13, "change_in_the_work_function_eV": -0.38, "adatom's_rough_share_of_the_motion_along_the_path": 0.65, "atoms_around_the_adatom_A": "Mo 0.00 0.00 0.00; Al 1.38 -0.63 -2.08; Al -0.19 1.83 -1.92; Ag -1.84 -0.68 -2.01; Al -0.20 -2.96 -1.93; Al 2.64 1.85 -1.98; Al -3.04 1.84 -2.02"}, "saddle of the exchange": {"energy_over_the_lowest_site_eV": 0.752, "nearest_neighbours_A": "2 Al at 2.53, 1 Ag at 2.64", "height_over_the_clean_slab's_outermost_atom_A": 1.56, "most_displaced_atom_of_the_slab": "Ag, by 1.75 Å, with its neighbours 2 Al at 2.51, 1 Mo at 2.64 Å", "adatom's_Hirshfeld_moment_muB": 3.01, "cell's_moment_muB": 3.39, "change_in_the_work_function_eV": -0.09, "adatom's_rough_share_of_the_motion_along_the_path": 0.34, "atoms_around_the_adatom_A": "Mo 0.00 0.00 0.00; Al -1.48 1.14 -1.71; Al 1.49 1.14 -1.71; Ag 0.00 -2.63 -0.22; Al 2.32 -1.43 -1.31; Al -2.32 -1.43 -1.30; Al 0.00 3.51 -1.63; Al 0.00 0.11 -3.90"}, "end of the exchange": {"energy_over_the_lowest_site_eV": -2.979, "nearest_neighbours_A": "1 Al at 2.64, 2 Al at 2.65, 2 Al at 2.75, 2 Al at 2.76, 2 Al at 2.77", "height_over_the_clean_slab's_outermost_atom_A": -0.28, "most_displaced_atom_of_the_slab": "Ag, by 3.83 Å, with its neighbours 1 Al at 2.56, 2 Al at 2.59 Å", "place": "in the place of the atom that it pushed out", "adatom's_Hirshfeld_moment_muB": 0.0, "change_in_the_work_function_eV": -0.16, "atoms_around_the_adatom_A": "Mo 0.00 0.00 0.00; Al 0.00 1.61 -2.09; Al -1.40 -0.82 -2.09; Al 1.40 -0.82 -2.09; Al -1.38 2.36 0.23; Al 1.38 2.37 0.23; Al -2.75 0.02 0.21; Al 2.75 0.02 0.21; Al 1.41 -2.37 0.24; Al -1.41 -2.37 0.24; Al 0.00 -3.29 -2.05; Al 2.84 1.63 -2.14; Al -2.84 1.64 -2.14; Ag 0.01 -3.33 2.19"}, "other site 1": {"energy_over_the_lowest_site_eV": 0.34, "place": "a bridge", "nearest_neighbours_A": "1 Al at 2.53, 1 Ag at 2.72, 1 Al at 2.75, 1 Al at 2.85", "height_over_the_clean_slab's_outermost_atom_A": 1.82, "most_displaced_atom_of_the_slab": "Ag, by 0.39 Å", "adatom's_Hirshfeld_moment_muB": 3.45, "cell's_moment_muB": 3.66, "change_in_the_work_function_eV": -0.33, "atoms_around_the_adatom_A": "Mo 0.00 0.00 0.00; Al -1.59 0.13 -1.96; Ag 1.84 0.12 -2.00; Al 0.06 -2.20 -1.66; Al 0.06 2.34 -1.63; Al -2.83 -2.39 -1.89"}, "rearranged structure": {"energy_over_the_lowest_site_eV": -3.169, "nearest_neighbours_A": "1 Al at 2.50, 1 Al at 2.63, 1 Al at 2.67, 1 Al at 2.69, 1 Al at 2.71, 1 Al at 2.72, 1 Al at 2.73, 1 Al at 2.77, 1 Al at 2.78, 1 Ag at 3.10", "height_over_the_clean_slab's_outermost_atom_A": -0.25, "most_displaced_atom_of_the_slab": "Ag, by 2.96 Å, with its neighbours 1 Al at 2.68, 1 Al at 2.75, 1 Al at 2.76, 1 Al at 2.77, 1 Al at 2.79, 1 Ag at 2.84, 1 Al at 2.85, 1 Al at 2.87, 1 Al at 2.89, 1 Mo at 3.10 Å", "adatom's_Hirshfeld_moment_muB": 0.09, "cell's_moment_muB": 0.29, "change_in_the_work_function_eV": 0.02, "atoms_around_the_adatom_A": "Mo 0.00 0.00 0.00; Al 0.61 1.11 2.15; Al -1.34 -0.73 -2.14; Al -1.30 -2.31 0.22; Al 1.48 -0.70 -2.13; Al 0.10 1.71 -2.10; Al -2.71 0.09 0.18; Al 1.44 -2.31 0.18; Al -1.27 2.45 0.18; Al 2.77 0.17 0.16; Ag 1.57 2.66 0.19; Al 0.09 -3.17 -2.16; Al -2.75 1.73 -2.16; Al 2.92 1.76 -2.18"}}, "in_the_other_searches": {"PBEsol": {"lowest site": {"place": "an hcp hollow (above an atom of the second layer)", "nearest_neighbours_A": "3 Al at 2.48", "size_of_the_adatom's_moment_muB": 2.14}, "saddle of the easiest hop": {"place": "0.5 Å from a bridge", "nearest_neighbours_A": "1 Al at 2.38, 1 Al at 2.50, 1 Al at 2.66, 1 Ag at 2.91", "size_of_the_adatom's_moment_muB": 1.72}}, "RPBE": {"lowest site": {"place": "an hcp hollow (above an atom of the second layer)", "nearest_neighbours_A": "3 Al at 2.54", "size_of_the_adatom's_moment_muB": 2.64}, "saddle of the easiest hop": {"place": "0.6 Å from a bridge", "nearest_neighbours_A": "1 Al at 2.43, 1 Al at 2.59, 1 Al at 2.73, 1 Ag at 3.00", "size_of_the_adatom's_moment_muB": 2.31}}}, "clean_surface": {"work_function_eV": {"r²SCAN+rVV10": 4.12, "PBEsol": 4.1, "RPBE": 3.95}, "top_layer's_d_band_centre_from_the_Fermi_level_eV": {"r²SCAN+rVV10": {"Ag": -5.3}}}, "free_atom": {"moment_muB": {"r²SCAN+rVV10": 6.0, "PBEsol": 6.0, "RPBE": 6.0}}, "notes_on_the_results": {"doubts": ["The search in RPBE ended with a site or path that DFT hadn't converged and that might change a barrier.", "RPBE converged on a lower saddle than the one given, which the search's last paths don't include, so it may have missed a lower route.", "RPBE converged on a lower minimum than the one given, which the search's last paths don't include, so it may have missed a lower site.", "The search met a structure in which the atom has gone beneath the surface, or displaced or reacted with its atoms, and which is 3.17 eV lower in r²SCAN+rVV10, 3.08 eV lower in PBEsol and 2.85 eV lower in RPBE. So any barriers are those of a metastable adatom, and the barrier to that structure, which wasn't calculated, may be lower.", "The methods give the adatom unlike spins at its lowest site, with 3.2 μB in r²SCAN+rVV10, 2.1 μB in PBEsol and 2.6 μB in RPBE."]}, "run_times": ["r²SCAN+rVV10 relaxation of a bulk metal in our DFT code (1 atoms): 7 s on 8 vCPUs (AMD EPYC).", "r²SCAN+rVV10 relaxation of a clean slab in our DFT code (64 atoms): 106 s on 16 vCPUs (AMD EPYC).", "search for sites and paths on the learned potential PET-MAD-S v1.6.0 (65 atoms): 815 s on 8 vCPUs (AMD EPYC).", "r²SCAN+rVV10 single points that steer the search in our DFT code, 16 runs (65 atoms): 10 to 20 s each on one H100.", "search for sites and paths on the learned potential PET-OMat-S v1.0.0, corrected to the DFT points so far, 18 runs (65 atoms): 206 to 1,136 s each on 8 vCPUs (AMD EPYC, Intel Xeon).", "r²SCAN+rVV10 points that settle a minimum, and its search for lower states, in our DFT code, 4 runs (65 atoms): 28 to 48 s each on one H100.", "r²SCAN+rVV10 points that settle a saddle, and its search for lower states, in our DFT code, 4 runs (65 atoms): 32 to 61 s each on one H100.", "r²SCAN+rVV10 single point of a clean slab, with the search for lower states, in our DFT code (64 atoms): 241 s on 16 vCPUs (AMD EPYC 9755).", "r²SCAN+rVV10 states of a free atom in our DFT code (1 atoms): 25 s on 8 vCPUs (AMD EPYC).", "r²SCAN+rVV10 single points for the adatom's vibrations in our DFT code, 2 runs (65 atoms): 23 to 25 s each on one H100.", "PBEsol relaxation of a bulk metal in our DFT code (1 atoms): 5 s on 8 vCPUs (AMD EPYC).", "PBEsol relaxation of a clean slab in our DFT code, 2 runs (64 atoms): 19 to 234 s each on 16 vCPUs (AMD EPYC, Intel Xeon).", "PBEsol single point of a clean slab, with the search for lower states, in our DFT code (64 atoms): 119 s on 16 vCPUs (AMD EPYC 9755).", "PBEsol states of a free atom in our DFT code (1 atoms): 10 s on 8 vCPUs (AMD EPYC).", "PBEsol points that settle a minimum, and its search for lower states, in our DFT code, 6 runs (65 atoms): 21 to 57 s each on one H100.", "PBEsol points that settle a saddle, and its search for lower states, in our DFT code, 9 runs (65 atoms): 24 to 77 s each on one H100.", "PBEsol single points that steer the search in our DFT code, 8 runs (65 atoms): 11 to 18 s each on one H100.", "search for sites and paths on the learned potential PET-OMat-S v1.0.0, corrected to the DFT points so far (65 atoms): 410 s on 16 vCPUs (AMD EPYC).", "RPBE relaxation of a bulk metal in our DFT code (1 atoms): 6 s on 8 vCPUs (AMD EPYC).", "RPBE relaxation of a clean slab in our DFT code, 2 runs (64 atoms): 39 to 55 s each on 16 vCPUs (AMD EPYC, Intel Xeon).", "RPBE single point of a clean slab, with the search for lower states, in our DFT code (64 atoms): 127 s on 16 vCPUs (AMD EPYC 9755).", "RPBE states of a free atom in our DFT code (1 atoms): 9 s on 8 vCPUs (AMD EPYC).", "RPBE points that settle a minimum, and its search for lower states, in our DFT code, 6 runs (65 atoms): 24 to 42 s each on one H100.", "RPBE points that settle a saddle, and its search for lower states, in our DFT code, 14 runs (65 atoms): 24 to 73 s each on one H100.", "RPBE single points that steer the search in our DFT code, 10 runs (65 atoms): 9 to 18 s each on one H100."]}